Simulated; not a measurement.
{"formula": "NdScO3", "space_group": "Pnma", "property": "the elastic constants, and the bulk, shear and Young's moduli", "method": {"name": "small strains, starting from the crystal as relaxed in PBE", "program": "our DFT code", "run_in": "PBE", "as_run": ["Our DFT code strained the relaxed crystal, in PBE."], "in_general": "The cell is strained slightly along each independent direction, its atoms are relaxed, and the elastic constants are read from the stresses, in the ground state's own method and magnetic order. The moduli are Hill's means for a dense polycrystal at 0 K. They say how a perfect crystal gives at first, and nothing of when it yields or breaks. Our DFT code, VASP or ABINIT gives the forces and stresses, and our own scripts fit the constants to them. Outside our DFT code they also relax the atoms, and they correct VASP's stress for its cutoff.", "caveats": ["Our PAW files hold the 4f electrons of Nd in the core, as those of a trivalent ion, so its 4f moments and levels are left out unless a method treats that shell by name."]}, "notes": ["Our DFT code strained the relaxed crystal, in PBE."], "structure": {"cell": {"a": 5.834, "b": 8.081, "c": 5.606}, "sites": [["Nd", "4c", 0.0562, 0.25, 0.4838], ["Sc", "4a", 0, 0, 0], ["O", "4c", 0.4586, 0.25, 0.6101], ["O", "8d", 0.2002, 0.5584, 0.6994]], "relaxed_in": "PBE", "starting_structure": "a measured one from the Crystallography Open Database"}, "values": {"bulk_modulus_in_GPa": 158, "shear_modulus_in_GPa": 81, "Young's_modulus_in_GPa": 207}, "notes_on_the_results": {"notes": ["Elastic constants in GPa (atoms relaxed under strains of about 1%, x along a and y in the plane of a and b): C₁₁ = 269, C₁₂ = 107, C₁₃ = 117, C₂₂ = 234, C₂₃ = 104, C₃₃ = 273, C₄₄ = 82.3, C₅₅ = 76.9, C₆₆ = 97.9.", "A polycrystal, by Hill's mean: bulk modulus 158 GPa, shear modulus 80.7 GPa, Young's modulus 207 GPa, Poisson's ratio 0.28."]}, "run_times": {"this_calculation": ["Our DFT code, PBE relaxation in a fixed cell for the elastic constants, 7 runs (20 atoms, 72 k-points): from 7 s (2 steps) to 34 s (5 steps) on 16 vCPUs, summing to 2.3 min."]}}